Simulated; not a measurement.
{"formula": "Cd4SeS3", "space_group": "R3m", "property": "point defect", "of": {"defect": "F on S's site", "site": ["S", "3a", 0, 0, 0.5582]}, "method": {"name": "r²SCAN+rVV10 supercell at one k-point, searched from several starting structures in PBEsol, corrected for its size, and set against HSE06's band edges", "program": "VASP 6.6.1, with our DFT code for the band edges and the permittivity, and pydefect 0.10.1 for the correction", "known_error": "Twenty donors' levels were 0.15 eV from measured ones on average, but the seven deeper than 0.1 eV were 0.4 off and the worst 1.4; formation energies were 0.5 eV off for Schottky and Frenkel pairs, nearly all in halides, and a like calculation of neutral oxygen vacancies was 0.8 eV off."}, "notes": ["The remaining notes are on the crystal's structure and ground state.", "The gap in r²SCAN+rVV10 is typically 20 to 30% too narrow, by our tests."], "caution": "Some of these results are doubtful; see the notes after them.", "structure": {"cell": {"a": 4.179, "c": 40.993}, "sites": [["Cd", "3a", 0, 0, 0], ["Cd", "3a", 0, 0, 0.2447], ["Cd", "3a", 0, 0, 0.4964], ["Cd", "3a", 0, 0, 0.7481], ["Se", "3a", 0, 0, 0.3091], ["S", "3a", 0, 0, 0.0617], ["S", "3a", 0, 0, 0.5582], ["S", "3a", 0, 0, 0.8099]], "relaxed_in": "r²SCAN+rVV10", "starting_structure": "a calculated one from the Alexandria database"}, "values": {"host_band_gap_eV": 1.71, "stable_charges": [1, 0, -1], "transition_levels": [{"charges": "+1/0", "above_valence_band_eV": 1.69, "below_conduction_band_eV": 0.02, "kind": "shallow donor"}, {"charges": "0/-1", "above_valence_band_eV": 1.69, "below_conduction_band_eV": 0.02}], "formation_energy_with_fermi_level_at_valence_band_top_eV": {"+1": -0.22, "0": 1.47, "-1": 3.16}, "formation_energy_with_fermi_level_in_mid_gap_eV": 0.64, "growth_for_these_energies": {"favours_the_defect": "most", "chemical_potentials_from_elements_at_0_K_eV": {"F": -3.79, "S": -1.57}, "in_equilibrium_with": ["the phases into which the crystal would decompose, in its place", "elemental Cd", "solid CdSe from the Materials Project", "solid CdF₂ from the Materials Project"]}}, "ground_state": {"method": "r²SCAN+rVV10", "program": "our DFT code", "energy_above_hull_meV_per_atom": 7, "magnetic_order": "none"}, "notes_on_the_results": {"notes": ["Charges from +1 to −1 were calculated, in a supercell of 56 atoms whose images lie 11.1 Å apart. There, at one mean-value k-point, away from Γ, VASP relaxed twelve defect structures with PBEsol, and then, with r²SCAN+rVV10, the best at each charge that the defect held. A relaxation stops, often at its first step in the second functional, once it is predicted to gain under 4 meV more in the first or 8 meV in the second, and that gain is counted. One that runs out of steps may have up to 50 meV left. The size correction (after Kumagai and Oba) uses a static permittivity of 9.2. Of three sites it is on the one that is lowest at a charge of +1, by 0.02 and 0.06 eV in PBEsol. Its other charges were started only there, and on another site its levels may differ.", "Aligned by the mean electrostatic potential, HSE06's valence-band top lies 0.31 eV below r²SCAN+rVV10's, and its conduction-band bottom 0.26 eV above r²SCAN+rVV10's, whose gap is 1.15 eV with the supercell's settings. Unless it is said below, a deep level stays put while those edges move, so its depth changes by that edge's shift.", "The level (+1/0) is shallow: no deeper state of its electron was found by a search that began in PBEsol, and a hydrogen-like model with a calculated band mass of 0.15 free-electron masses binds it by roughly 0.024 eV.", "At a charge of +1, it has 3 Cd at 2.35 to 2.39 Å, where S had 4 Cd at 2.54 Å (of which 1 Cd is now 3.62 Å away), and lies 0.5 Å off the site. At a charge of −1, it has 3 Cd at 2.20 to 2.72 Å, where S had 4 Cd at 2.54 Å (of which 1 Cd is now 3.08 Å away), and lies 1.2 Å off the site, and 2 Cd atoms have moved 0.7 Å towards the defect's site.", "These energies put the crystal 7 meV per atom above its competing phases of other formulas, which is within the functional's error, so it is taken as level with them, which narrows the chemical potentials' range or fixes them.", "F₂ is taken as no richer than at 1000 K and 1 bar, and all else is at 0 K. With the Fermi level less than 0.22 eV above the valence-band top its energy is below zero, so it would form until it had pushed the Fermi level back.", "The level (0/−1) lies so near the conduction-band bottom that the charge −1 may not be stable. Only the nearest neighbours are listed, so longer bonds may be left out.", "The remaining notes are on the crystal's structure and ground state.", "Another structure of this formula, one from Alexandria in space group Pmn2_1, lies 5 meV per atom below the crystal."]}, "run_times": {"this_property": ["Our DFT code, r²SCAN single point, 2 runs (8 atoms): 6 s (64 k-points) and 13 s (196 k-points) on 4 vCPUs (AMD EPYC).", "Our DFT code, r²SCAN single point with band energies, 3 runs (8 atoms): from 8 s (64 k-points, bands at 7 k-points) to 15 s (64 k-points, bands at 41 k-points) on 4 vCPUs (AMD EPYC), summing to 33 s.", "Our DFT code, HSE06 single point (8 atoms, 100 k-points): 40 s on 16 vCPUs (AMD EPYC).", "Our DFT code, r²SCAN DFPT Γ-point phonons, permittivity and Born charges with their ground state (8 atoms, 128 k-points, 432-point k-mesh for the density and further k-points of its own for the field's response): 83 s on 16 vCPUs (AMD EPYC).", "pydefect, finite-size charge corrections, 14 runs: 2 to 3 s each on 4 vCPUs (AMD EPYC), summing to 32 s.", "Its runs, timed or not, include those on the perfect crystal, and any on an element, but not those behind its hull of competing phases."]}}